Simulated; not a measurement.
{"formula": "Ca2Sb2O7", "space_group": "Imma", "property": "point defect", "of": {"defect": "interstitial Sb"}, "method": {"name": "DD-RSH-CAM supercell at one k-point, with the atoms held where r²SCAN left them after a search in PBEsol, and corrected for its size", "program": "Our DFT code for the hybrid's energies, with VASP 6.6.1 for the search and the defect's orbitals, our DFT code for the band gap and the permittivities, and pydefect 0.10.1 for the correction", "known_error": "This sort of defect wasn't checked systematically, but donors' levels deeper than 0.1 eV were 0.4 eV from measured ones on average, and anion vacancies' 0.2 eV. Those checks against measurement, and any on this hybrid's levels in the notes, took its energies from VASP, and weren't repeated with our DFT code's, which are used here."}, "notes": ["Charges from +5 to +1 were calculated, in a supercell of 88 atoms whose images lie 10.5 Å apart. There, at one mean-value k-point, away from Γ, VASP relaxed 19 defect structures with PBEsol, and then, with r²SCAN, the best at each charge that the defect held. A relaxation stops, often at its first step in the second functional, once it is predicted to gain under 4 meV more in the first or 8 meV in the second, and that gain is counted. One that runs out of steps may have up to 50 meV left. The size correction (after Kumagai and Oba) uses a static permittivity of 12 to 21 by axis.", "The remaining notes are on the crystal's structure and ground state.", "The gap in r²SCAN is typically 20 to 30% too narrow, by our tests."], "caution": "Some of these results are doubtful; see the notes after them.", "structure": {"cell": {"a": 7.314, "b": 10.228, "c": 7.479}, "sites": [["Ca", "4a", 0, 0, 0], ["Ca", "4c", 0.25, 0.25, 0.25], ["Sb", "4b", 0, 0, 0.5], ["Sb", "4d", 0.25, 0.25, 0.75], ["O", "4e", 0, 0.25, 0.8472], ["O", "8h", 0, 0.0938, 0.2713], ["O", "16j", 0.2086, 0.1182, 0.5634]], "relaxed_in": "r²SCAN", "starting_structure": "a calculated one from the Materials Project"}, "values": {"host_band_gap_eV": 5.43, "stable_charges": [5, 3, 2, 1, 0], "further_charges_may_be_stable": true, "transition_levels": [{"charges": "+5/+3", "above_valence_band_eV": 2.25, "below_conduction_band_eV": 3.18}, {"charges": "+3/+2", "above_valence_band_eV": 4.38, "below_conduction_band_eV": 1.06}, {"charges": "+2/+1", "above_valence_band_eV": 5.17, "below_conduction_band_eV": 0.26}, {"charges": "+1/0", "above_valence_band_eV": 5.41, "below_conduction_band_eV": 0.02, "kind": "shallow donor"}]}, "ground_state": {"method": "r²SCAN", "program": "our DFT code", "energy_above_hull_meV_per_atom": 0, "magnetic_order": "none"}, "notes_on_the_results": {"notes": ["VASP then ran DD-RSH-CAM on five of the defect's structures and on the perfect cell, with the atoms held. Those are the states that were stable in r²SCAN or might become so, and the hybrid hasn't tested any other charge. The valence-band top is the perfect cell's highest level, moved by r²SCAN's step from its k-point to the true top, and the gap of 5.4 eV is DD-RSH-CAM's by our DFT code. These values leave out spin–orbit coupling, which hardly changes the ground state's gap. DD-RSH-CAM's share of exact exchange falls from 100% at short range to 27% at long range, which is the inverse of the crystal's electronic permittivity, and is half way between at 0.3 Å. Our DFT code then ran each of VASP's DD-RSH-CAM supercells again, with its own PAW files, starting from VASP's spins, and sought no other spin. The hybrid's energies and forces, the potentials for its size corrections and the perfect cell's levels are all our DFT code's. VASP's runs give only the shapes and heights of the defect's orbitals, which decide whether a state counts, and the atoms' shares of the spin.", "As the Fermi level rises through the gap, the defect's charge goes from +5 to +3, then +2, then +1, then 0. (+5/+3) lies 2.25 eV above the valence-band top and 3.18 eV below the conduction-band bottom. It takes more than one electron at once (negative U), and there the charge +4 lies 0.47 eV higher. (+3/+2) lies 4.38 eV above the valence-band top and 1.06 eV below the conduction-band bottom. (+2/+1) lies 5.17 eV above the valence-band top and 0.26 eV below the conduction-band bottom. (+1/0) is shallow: no supercell had that charge, and a hydrogen-like model with a calculated band mass of 0.35 free-electron masses binds it by roughly 0.018 eV. No negative state was found to be stable in the gap.", "At a charge of +3, it has 4 O at 1.97 to 2.39 Å, and one Ca atom has moved 2.3 Å away from it. At a charge of +2, with one unpaired electron and 63% of the atoms' spin on one Sb, it has 3 O at 2.09 to 2.55 Å, and one Ca atom has moved 1.9 Å away from it. At a charge of +1, it has 3 O at 1.93 to 2.08 Å, and one Ca atom has moved 2.1 Å away from it. At a charge of +5, it has 5 O at 1.88 to 2.11 Å, and one Ca atom has moved 2.5 Å away from it.", "At a charge of +1, DD-RSH-CAM leaves a force of 1.6 eV/Å, net of any in the perfect cell, on an atom, so that state might gain up to some tenths of an eV by relaxing.", "No run was made at a charge of 0, so a deeper state there isn't ruled out. No run was made at a negative charge, since the search stops where PBEsol shows no level of the defect's own for more electrons, so such a state isn't ruled out. At a charge of +5 the correction for the cell's size is 2.9 eV. It takes the charge as a point, and hasn't been tested here at so high a charge, so what rests on that state is less sure than usual. No search was made for a distortion that traps its electron on the host's atoms, and one so light is taken to stay free.", "Each charge's spin was chosen at a k-point that splits degenerate levels, and in PBEsol unless another came close there, so a higher one may be the true one. Only its likeliest places were calculated, so a lower one may have been missed. At a charge of +3, +1 and +5 it has pushed one Ca so far that it may have taken that atom's site, and left that atom as the interstitial. The two may then cost less apart. Only the nearest neighbours are listed, so longer bonds may be left out.", "A shallow level's depth isn't the hybrid's own, since the model takes its mass and permittivity from the study in r²SCAN. In our tests on nine oxides of Zn, Cd or main-group metals, DD-RSH-CAM's gap was always wider than the measured one, by 0.7 eV on average. So this gap may be too wide, and levels may lie nearer one edge or both than is given.", "The remaining notes are on the crystal's structure and ground state.", "Only estimates put some other structures of this formula higher, so one may still be lower. They rest partly on a stored DFT result in our DFT code's r²SCAN+rVV10, shifted by a fit to the scale of our DFT code's r²SCAN, and partly on structures that a learned potential relaxed, and DFT didn't."]}, "run_times": {"this_property": ["Our DFT code, r²SCAN DFPT permittivity and Born charges with their ground state (22 atoms, 45 k-points, further k-points of its own for the field's response): 19 s on 16 vCPUs (AMD EPYC).", "Our DFT code, RPA@r²SCAN dielectric matrix at one q-point with its ground state (22 atoms, 4 k-points, 1,167 empty bands, 150 eV screening cutoff): 28 s on 16 vCPUs (AMD EPYC).", "Our DFT code, DD-RSH-CAM single point (22 atoms, 45 k-points): 91 s on 16 vCPUs (AMD EPYC).", "Our DFT code, DD-RSH-CAM's screened stand-in single point with band energies (22 atoms, 45 k-points, bands at 2 k-points): 2.1 min on 16 vCPUs (AMD EPYC).", "Our DFT code, r²SCAN single point (22 atoms, 45 k-points): 6 s on 4 vCPUs (Intel Xeon 6975P-C).", "Our DFT code, HSE06 single point with band energies (22 atoms, 45 k-points, bands at 2 k-points): 1.9 min on 16 vCPUs (AMD EPYC).", "Our DFT code, r²SCAN single point with band energies (22 atoms, 4×4×4 k-mesh, bands at 4 k-points): 14 s on 4 vCPUs (Intel Xeon 6975P-C).", "Our DFT code, r²SCAN DFPT Γ-point phonons, permittivity and Born charges with their ground state (22 atoms, 45 k-points, further k-points of its own for the field's response): 55 s on 16 vCPUs (AMD EPYC).", "pydefect, finite-size charge corrections, 34 runs: 2 to 4 s each on 4 vCPUs, summing to 86 s.", "Our DFT code, DD-RSH-CAM single point of a supercell, 6 runs (1 k-point): from 4.0 min to 17 min (both of those: 89 atoms) on 4 vCPUs (Intel Xeon), summing to 55 min.", "Its runs, timed or not, include those on the perfect crystal, and the semilocal search for the defect's structures."]}}